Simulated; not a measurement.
{"formula": "SrZn4Ga3", "space_group": "P4/mmm", "property": "plasma frequency and Fermi velocity", "method": {"name": "r²SCAN", "program": "The DFT code and BoltzTraP2 26.3.1", "known_error": "In our tests on 28 metals, its plasma frequencies missed the measured ones by 13% in the median and were mostly too high, most of all in the magnets Fe and FeSn, at 1.7 and 2.6 times the measured."}, "notes": ["BoltzTraP2 interpolated the bands from 324 irreducible k-points. The sums over the Fermi surface are at 300 K, without spin–orbit coupling. The plasma frequency is Drude's, unscreened. All electrons are taken to have one mean free path λ, which isn't calculated. Correlations that make electrons heavier are left out."], "structure": {"cell": {"a": 4.33, "c": 8.091}, "sites": [["Sr", "1a", 0, 0, 0], ["Zn", "4i", 0, 0.5, 0.3262], ["Ga", "1b", 0, 0, 0.5], ["Ga", "2h", 0.5, 0.5, 0.1551]], "relaxed_in": "r²SCAN", "starting_structure": "a calculated one from the Alexandria database"}, "values": {"plasma_frequency_eV": 5.74, "rms_fermi_velocity_1e5_m_per_s": 8.69, "resistivity_times_mean_free_path_1e-16_ohm_m2": 13.6, "lowest_plasma_frequency_eV": 4.75, "highest_plasma_frequency_eV": 6.18, "resistivity_times_mean_free_path_along_best_axis_1e-16_ohm_m2": 11.9, "resistivity_times_mean_free_path_along_worst_axis_1e-16_ohm_m2": 19.2}, "ground_state": {"method": "r²SCAN", "program": "dft", "energy_above_hull_meV_per_atom": 68, "magnetic_order": "none"}, "notes_on_the_results": {"notes": ["The plasma frequency is 6.18 eV in the ab plane and 4.75 along c, with a root mean square of 5.74. On their own k-mesh, these sums have 0.32 states per eV and atom at the Fermi level.", "The resistivity times λ is 11.9 × 10⁻¹⁶ Ω m² in the ab plane and 19.2 along c, with a harmonic mean of 13.6."]}, "run_times": {"this_property": ["r²SCAN single point with band energies, 2 runs (8 atoms, 294 k-points): 14 s (bands at 60 k-points) and 14 s (bands at 140 k-points) on 4 vCPUs (AMD EPYC).", "r²SCAN single point with band energies, 3 runs (8 atoms, 294 k-points): from 10 s to 11 s (both of those: bands at 320 k-points) on 16 vCPUs (AMD EPYC), summing to 31 s.", "BoltzTraP2, band interpolation and Boltzmann transport, 3 runs (8 atoms, 5 bands): from 10 s (140 irreducible k-points) to 12 s (324 irreducible k-points) on 4 vCPUs (AMD EPYC), summing to 33 s.", "Together these used 12 vCPU-minutes."]}}